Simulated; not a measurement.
{"formula": "ScAu3", "space_group": "I4/mmm", "property": "optical response and colour of a metal", "method": {"name": "r²SCAN", "program": "dft", "known_error": "In our tests on 21 metals, its reflectance near 633 nm missed the measured one by 4 percentage points in the median, but by 19 to 28 in copper, TiN and AuAl₂, and in an earlier test by 38 in VN."}, "notes": ["The spectrum is that of independent particles, without local fields or spin–orbit coupling. The free electrons' damping isn't calculated, but taken as 0.1 eV. The transitions between bands are smeared by 0.1 eV, and their lifetimes, which would smooth peaks and dips, are left out.", "A reflectance is a flat surface's at normal incidence, and the colour is that of its mirror reflection in daylight. They and ε are means over polarisations. The film is free-standing and has that mean ε, and the sunlight is AM1.5G. The sphere is far smaller than the wavelength, and a value for a range is a mean over photon energy. The dip is the lowest clear local minimum from 390 to 750 nm, and its place is only rough.", "r²SCAN puts the filled d bands of Au too high, so any transitions from them begin too low, in a true metal by some tenths of an eV.", "The lowest plasmon is taken as the first energy at which ε₁ rises through zero with an ε₂ under 2, or under 5 if that zero is sharp. The strongest peak of energy loss can lie far higher. Over 8 eV ε₁ often grazes zero, so the plasmon can be many eV wide, and another zero could have counted. Its energy hasn't been tested against measurement."], "values": {"unscreened_plasma_energy_of_free_electrons_eV": 5.29, "least_unscreened_plasma_energy_over_polarisations_eV": 4.6, "polarisation_of_plasmon_and_onset": "across c", "lowest_plasmon_eV": 10.77, "interband_onset_eV": null, "reflectance_percent": {"450 nm": 41, "550 nm": 41, "633 nm": 51, "650 nm": 53}, "permittivity_at_633_nm": {"ε1": -2.3, "ε2": 11}, "dip_in_reflectance": {"wavelength_nm": 530, "reflectance_percent": 41}, "interband_ε2": {"0.5 eV": 43, "0.75 eV": 45, "1 eV": 39, "1.25 eV": 20, "1.5 eV": 14, "2 eV": 11, "3 eV": 13, "5 eV": 13}, "plasmonic_quality_−ε1/ε2_at_633_nm": 0.2, "colour_CIELAB": {"L*": 72, "a*": 6, "b*": 2, "C*": 6}, "sunlight_absorbed_by_an_opaque_piece_percent": 41, "daylight_through_a_10_nm_film_percent": 39, "width_of_hyperbolic_range_eV": 0.0, "absorption_of_a_small_sphere_in_water_um2_per_um3": {"400 to 700 nm": 18, "700 to 1350 nm": 5.9}, "mean_interband_ε2_from_800_to_2500_nm": 32}, "structure": {"cell": {"a": 4.227, "c": 8.042}, "sites": [["Sc", "2a", 0, 0, 0], ["Au", "2b", 0, 0, 0.5], ["Au", "4d", 0, 0.5, 0.25]], "relaxed_in": "r²SCAN", "starting_structure": "a calculated one from the Alexandria database"}, "ground_state": {"method": "r²SCAN", "program": "dft", "energy_above_hull_meV_per_atom": 50, "magnetic_order": "none"}, "notes_on_the_results": {"notes": ["The free electrons' plasma energy is 5.29 eV (5.6 across c and 4.6 along c). The plasmon is given for light polarised across c, where the crystal conducts best. That polarisation's ε₁ first rises through zero at 2.31 eV, but with an ε₂ of 9.8 that is too damped to count as a plasmon. The lowest zero that is sharp, or has little loss, is the plasmon at 10.77 eV.", "Up to 8 eV, the mean ε₂ of the transitions between bands has local peaks of 15 at 3.4 eV and 14 at 4.9 eV. For light polarised across c, the ε₂ of the transitions between bands is already over 1 at 0.3 eV, the lowest energy that is looked at, so no onset is given. A clear window, in which it stays under 1 just above the plasmon, is looked for only where the plasmon lies under 5 eV.", "At 633 nm, by axis, ε is −5.0 + 10i across c and 3.2 + 13i along c. Depending on the polarisation, it reflects 55% across c and 43% along c, a contrast of 12 points.", "Between 0.5 and 5 eV, a small sphere of it in water absorbs with its most prominent peak at 4.64 eV, where its cross-section for each volume is 45 μm² per μm³ and ε is −1.8 + 9.6i for the polarisation that absorbs most. The sphere's plasmon needs ε₁ near −3.5 and a small ε₂.", "From 1.42 eV to 2.30 eV, ε₁ is negative for one polarisation and positive for another, and that is the widest of several such stretches. But to count as hyperbolic it has to be larger in size than ε₂ in both, and no such range is 0.05 eV wide. Within that stretch it comes nearest at 2.07 eV, where ε is −3.3 + 9.7i across c and 4.2 + 12i along c.", "The remaining notes are on the crystal's structure and ground state.", "Another structure of this formula, one built by analogy with a form of LuAu₃, in space group Pmmn, lies 40 meV per atom below the crystal."]}, "run_times": {"this_property": ["r²SCAN single point with independent-particle optics (4 atoms, 800 k-points, 400-point k-mesh for the optics, 63 bands, k·p interpolation between the k-points): 34 s on 4 vCPUs (Intel Xeon)."]}}